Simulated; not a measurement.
{"formula": "Cu3Se2", "space_group": "P-42_1m", "property": "surface energy and work function", "of": {"face": "(1 0 0)", "termination": "half a plane of Cu, with Cu at 0.92 Å and Se at 1.46 Å beneath it as cut"}, "method": {"name": "r²SCAN on a slab", "program": "dft", "known_error": "In our r²SCAN tests, work functions were 0.2 eV too low on average and up to 0.7 (37 faces of 16 crystals), and five elements' mean surface energies within 21% of measurement; compounds' are untested."}, "notes": ["The surface stress is rough: in our test on one face of a metal, it went from 0.8 to 1.9 N/m with the mesh and the thickness.", "The cut leaves half of one plane on each side, and a face that ends in a whole plane can have very different values.", "The cut breaks 14.6 Cu–Se (2.44 to 2.52 Å) and 11.0 Cu–Cu (2.60 to 2.64 Å) bonds per nm², for the two new faces together.", "The slab is bare and stoichiometric. A learned potential (PET-OMat) chose its cut and starting positions, from which r²SCAN relaxed it, with its middle held. A reconstruction may have been missed, and no other thickness was tried."], "caution": "Some of these results are doubtful; see the notes after them.", "structure": {"cell": {"a": 6.336, "c": 4.32}, "sites": [["Cu", "2a", 0, 0, 0], ["Cu", "4e", 0.145, 0.645, 0.2396], ["Se", "4e", 0.2697, 0.7697, 0.7356]], "relaxed_in": "r²SCAN", "starting_structure": "a measured one from the Crystallography Open Database", "slab": {"atoms": 40, "thickness_A": 12.7, "surface_cell": {"a": 7.67, "b": 7.67, "gamma": 68.6}}}, "values": {"surface_energy_J_per_m2": 0.53, "work_function_eV": 5.1, "tensile_surface_stress_averaged_over_directions_N_per_m": -0.1, "outer_atoms_move_out_from_slab_middle_A": {"Cu": -1.38}}, "ground_state": {"method": "r²SCAN", "program": "dft", "energy_above_hull_meV_per_atom": 0, "magnetic_order": "ferromagnetic", "kind_of_order_is_decided_in_this_method": false}, "notes_on_the_results": {"notes": ["Relaxing forms new Cu–Se bonds of 2.44 Å in place of severed ones.", "It moves Cu atoms by up to 1.8 Å, so the values are of a face that has rearranged, and may no longer end as it was cut.", "The slab loses the crystal's weak moments, of up to 0.12 μB, so its energy is counted from the crystal without them. A run can lose moments even where they would lower its energy, so a slab with moments may be lower.", "The remaining notes are on the crystal's structure and ground state.", "The magnetic order is undecided, since the lowest states are too close to rank with confidence. DFT often gives a metal weak moments that the real one lacks, so this one's may not be real."]}, "run_times": {"this_property": ["The learned potential PET-OMat, first guess at the structure, which DFT may not use (10 atoms): 9 s on 4 vCPUs (AMD EPYC).", "The learned potential PET-OMat, screening and relaxations of candidate slabs, 4 runs (at most 96 atoms): from 41 s (1 face) to 7.2 min (13 faces) on 16 vCPUs (AMD EPYC), summing to 13 min.", "r²SCAN relaxation in a fixed cell, 8 runs (spin-polarised, cell with vacuum): from 63 s (30 atoms, 36 k-points, 4 steps) to 4.7 min (60 atoms, 25 k-points, 5 steps) on 16 vCPUs (AMD EPYC), summing to 25 min.", "r²SCAN single point, 16 runs: from 13 s (10 atoms, 1,296 k-points) to 3.7 min (20 atoms, 735 k-points, spin-polarised) on 16 vCPUs (AMD EPYC), summing to 25 min.", "Together these used 17 vCPU-hours.", "These runs were for 4 cuts of its faces together."]}}